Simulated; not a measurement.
{"formula": "Zr2Ti3Si4", "space_group": "P2_1/c", "property": "relaxed structure and formation energy", "method": {"name": "r²SCAN", "program": "dft", "known_error": "On alloys and other crystals with few anions or none in our tests, it missed measured formation enthalpies by 0.05 eV per atom and volumes by 1.5% on average. Its competing phases and elements may have used any of our builds. Put on one zero, their energies agreed within 0.13 meV per atom in nine of ten, but about one magnetic run in fifty ended in another state."}, "notes": ["A learned potential took the relaxation's first steps, and DFT finished it. No distortion of lower symmetry was looked for, except any that an order of spins or orbitals brings, so the crystal may be unstable against one.", "The hull is built from a list of measured and predicted phases of these elements, in the same method. Most of those were relaxed by a learned potential and then loosely by DFT, which in a few left the potential's cell as it was.", "In our tests the cohesive energies of 22 transition metals missed by 0.4 eV per atom on average, and a compound carries its elements' errors in proportion.", "The states at the Fermi level are averaged over about 0.1 eV.", "A label such as Ti1 counts that element's sites, in the structure's order.", "The formation energy is relative to ω-Zr (lower in r²SCAN than its usual form), ω-Ti (lower in r²SCAN than its usual form) and diamond Si.", "Our list of phases has no other structure of this formula, so none was compared."], "structure": {"cell": {"a": 6.823, "b": 6.817, "c": 6.637, "beta": 109}, "sites": [["Zr", "4e", 0.3081, 0.1722, 0.4346], ["Ti", "2a", 0, 0, 0], ["Ti", "4e", 0.2483, 0.677, 0.2539], ["Si", "4e", 0.0065, 0.1252, 0.6302], ["Si", "4e", 0.4214, 0.5359, 0.6402]], "relaxed_in": "r²SCAN", "before_relaxation": {"source": "a calculated one from the Alexandria database", "space_group": "P2_1/c", "cell": {"a": 6.841, "b": 6.831, "c": 6.652, "beta": 109.08}, "sites": [["Zr", "4e", 0.3086, 0.1718, 0.4353], ["Ti", "2a", 0, 0, 0], ["Ti", "4e", 0.2485, 0.6768, 0.2539], ["Si", "4e", 0.007, 0.1258, 0.6308], ["Si", "4e", 0.4212, 0.5361, 0.6408]]}}, "values": {"formation_energy_eV_per_atom": -0.961, "energy_above_hull_meV_per_atom": 0, "cohesive_energy_eV_per_atom": 5.86, "band_gap_eV": 0.0, "states_at_fermi_level_per_eV_per_atom": 0.56, "unenhanced_sommerfeld_coefficient_mJ_per_K2_per_mol_of_atoms": 1.32, "density_g_per_cm3": 4.99, "volume_Å3_per_atom": 16.22, "magnetic_order": "none", "dimensions_of_bonding": 3, "is_polar": false, "nearest_neighbours_Å": {"Si–Si": 2.41, "Ti–Si": 2.51, "Zr–Si": 2.72}, "neighbours": {"Zr": "7 Si at 2.72 to 2.97 Å, 8 Ti at 3.19 to 3.63 Å and 3 Zr (1 at 3.41 and 2 at 3.48 Å)", "Ti1": "6 Si (2 at 2.61, 2 at 2.69 and 2 at 2.73 Å), 4 Ti (2 at 2.95 and 2 at 2.97 Å) and 4 Zr at 3.19 Å", "Ti2": "6 Si at 2.51 to 2.63 Å, 4 Ti (1 at 2.95, 1 at 2.97 and 2 at 3.46 Å) and 6 Zr at 3.23 to 3.63 Å", "Si1": "1 Si at 2.41 Å, 5 Ti at 2.51 to 2.69 Å and 3 Zr (1 at 2.74, 1 at 2.79 and 1 at 2.88 Å)", "Si2": "1 Si at 2.48 Å, 4 Ti at 2.53 to 2.73 Å and 4 Zr at 2.72 to 2.97 Å"}, "lowest_mixture_of_other_formulas": [{"formula": "ZrSi", "space_group": "Cmcm", "share_of_atoms": 0.444, "formation_energy_eV_per_atom": -0.98, "structure_is_from": "the Materials Project"}, {"formula": "Ti5Si3", "space_group": "P6_3/mcm", "share_of_atoms": 0.356, "formation_energy_eV_per_atom": -0.802, "structure_is_from": "the Materials Project"}, {"formula": "Ti5Si4", "space_group": "P4_12_12", "share_of_atoms": 0.2, "formation_energy_eV_per_atom": -0.819, "structure_is_from": "the Materials Project"}], "energy_above_that_mixture_meV_per_atom": -76}, "notes_on_the_results": {"notes": ["The relaxed crystal is itself among the listed phases, one from Alexandria.", "No lower state came from starting with parallel or opposed spins."]}, "run_times": {"relaxation_and_ground_state": ["The learned potential PET-MAD, first guess at the structure, which DFT may not use (18 atoms): 9 s on 4 vCPUs (AMD EPYC).", "r²SCAN single point, 13 runs: from 11 s (18 atoms, 120 k-points, light settings) to 1.8 min (18 atoms, 120 k-points, spin-polarised, light settings) on 4 vCPUs, summing to 11 min.", "r²SCAN relaxation (18 atoms, 150 k-points, 4 steps): 22 s on 4 vCPUs (AMD EPYC 9R45).", "r²SCAN single point with band energies (18 atoms, 150 k-points, bands at 240 k-points): 72 s on 4 vCPUs (Intel Xeon 6975P-C).", "Together these used 52 vCPU-minutes."]}}